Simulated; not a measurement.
{"formula": "Sc4Si2C", "space_group": "C2/m", "property": "relaxed structure and formation energy", "method": {"name": "r²SCAN", "program": "dft", "known_error": "On alloys and other crystals with few anions or none in our tests, it missed measured formation enthalpies by 0.05 eV per atom and volumes by 1.5% on average. Its competing phases and elements may have used any of our builds. Put on one zero, their energies agreed within 0.13 meV per atom in nine of ten, but about one magnetic run in fifty ended in another state."}, "notes": ["A learned potential took the relaxation's first steps, and DFT finished it. No distortion of lower symmetry was looked for, except any that an order of spins or orbitals brings, so the crystal may be unstable against one.", "The hull is built from a list of measured and predicted phases of these elements, in the same method. Most of those were relaxed by a learned potential and then loosely by DFT, which in a few left the potential's cell as it was.", "In our tests the cohesive energies of 22 transition metals missed by 0.4 eV per atom on average, and a compound carries its elements' errors in proportion.", "The states at the Fermi level are averaged over about 0.1 eV.", "A label such as Sc1 counts that element's sites, in the structure's order.", "The formation energy is relative to hcp Sc (ferromagnetic in r²SCAN, unlike the real metal; the moments lower that metal by about 40 meV per Sc atom), diamond Si and graphite.", "Our list of phases has no other structure of this formula, so none was compared."], "caution": "Some of these results are doubtful; see the notes after them.", "structure": {"cell": {"a": 10.645, "b": 3.646, "c": 7.596, "beta": 123.92}, "sites": [["Sc", "4i", 0.0844, 0, 0.3461], ["Sc", "4i", 0.341, 0, 0.9302], ["Si", "4i", 0.3763, 0, 0.3449], ["C", "2a", 0, 0, 0]], "relaxed_in": "r²SCAN", "before_relaxation": {"source": "a calculated one from the Alexandria database", "space_group": "C2/m", "cell": {"a": 10.546, "b": 3.68, "c": 7.606, "beta": 123.8}, "sites": [["Sc", "4i", 0.0819, 0, 0.3451], ["Sc", "4i", 0.3409, 0, 0.9313], ["Si", "4i", 0.3742, 0, 0.3451], ["C", "2a", 0, 0, 0]]}}, "values": {"formation_energy_eV_per_atom": -0.709, "energy_above_hull_meV_per_atom": 96, "cohesive_energy_eV_per_atom": 5.43, "band_gap_eV": 0.0, "states_at_fermi_level_per_eV_per_atom": 0.42, "unenhanced_sommerfeld_coefficient_mJ_per_K2_per_mol_of_atoms": 1.0, "density_g_per_cm3": 3.37, "volume_Å3_per_atom": 17.47, "magnetic_order": "ferromagnetic", "kind_of_order_is_decided_in_this_method": false, "net_moment_μB_per_formula_unit": 2.03, "dimensions_of_bonding": 3, "is_polar": false, "nearest_neighbours_Å": {"Sc–C": 2.25, "Si–Si": 2.36}, "neighbours": {"Sc1": "1 C at 2.25 Å, 5 Si (2 at 2.81, 2 at 2.87 and 1 at 3.11 Å) and 11 Sc at 3.20 to 3.78 Å", "Sc2": "2 C at 2.34 Å (102° apart), 3 Si (2 at 2.76 and 1 at 2.96 Å) and 11 Sc at 2.93 to 3.78 Å", "Si": "1 Si at 2.36 Å and 7 Sc at 2.76 to 2.96 Å", "C": "6 Sc (2 at 2.25 and 4 at 2.34 Å) [CSc₆ octahedron, angles 78 to 102°]"}, "lowest_mixture_of_other_formulas": [{"formula": "Sc3SiC", "space_group": "Pm-3m", "share_of_atoms": 0.714, "formation_energy_eV_per_atom": -0.78, "structure_is_by_analogy": true}, {"formula": "ScSi", "space_group": "Cmcm", "share_of_atoms": 0.286, "formation_energy_eV_per_atom": -0.87, "structure_is_from": "the Materials Project"}], "energy_above_that_mixture_meV_per_atom": 96}, "notes_on_the_results": {"notes": ["A rougher run with slight opposed spins ended close enough in energy to parallel spins that those may not be the lowest, so the kind of order isn't decided.", "DFT often gives a metal weak moments that the real one lacks, so this one's may not be real."]}, "run_times": {"relaxation_and_ground_state": ["The learned potential PET-MAD, first guess at the structure, which DFT may not use (7 atoms): 14 s on 4 vCPUs (Intel Xeon).", "r²SCAN single point, 10 runs (7 atoms): from 13 s (81 k-points, spin-polarised) to 60 s (288 k-points, spin-polarised, light settings) on 4 vCPUs (Intel Xeon), summing to 4.9 min.", "r²SCAN single point, 22 runs: from 8 s (7 atoms, 756 k-points) to 25 s (14 atoms, 144 k-points, spin-polarised, light settings) on 16 vCPUs (AMD EPYC), summing to 5.0 min.", "r²SCAN relaxation, 2 runs (7 atoms, 300 k-points, 6 steps): 7 s and 20 s (spin-polarised) on 16 vCPUs (AMD EPYC).", "r²SCAN single point with band energies (7 atoms, 756 k-points, bands at 477 k-points, spin-polarised): 21 s on 16 vCPUs (AMD EPYC).", "Together these used 1.9 vCPU-hours."]}}